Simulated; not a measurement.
{"formula": "Ba2AsP", "space_group": "Cm", "property": "spin–orbit splittings at the band edges", "method": {"name": "r²SCAN with spin–orbit coupling", "program": "dft", "known_error": "In our tests on 11 semiconductors with no atom heavier than tellurium, r²SCAN's split-off energies were typically 5% under the measured ones (in Carrier and Wei, arXiv:cond-mat/0403409), while its gaps are usually too narrow, and its spin splittings have had only one test against measurement (Sakano et al., arXiv:1205.3005)."}, "notes": ["The bands, and so the gap, were made self-consistent with spin–orbit coupling, with no atom moved.", "Coordinates of k are in the reciprocal axes of the conventional cell."], "caution": "Some of these results are doubtful; see the notes after them.", "values": {"r²SCAN_gap_without_the_coupling_eV": 0.2, "r²SCAN_gap_with_the_coupling_eV": 0.2, "valence_top_at": "zone-boundary point k = (1, 0, 0)", "conduction_bottom_at": "near k = (0.87, 0, −0.06)", "valence_spin_splitting_meV": 0, "valence_spin_splitting_coefficient_α_eV_Å": 0.06, "conduction_spin_splitting_meV": 1}, "structure": {"cell": {"a": 11.347, "b": 4.523, "c": 5.01, "beta": 98.75}, "sites": [["Ba", "2a", 0, 0, 0], ["Ba", "2a", 0.2546, 0, 0.4571], ["As", "2a", 0.543, 0, 0.5574], ["P", "2a", 0.7149, 0, 0.8945]], "relaxed_in": "r²SCAN+rVV10", "starting_structure": "a calculated one from the Alexandria database"}, "ground_state": {"method": "r²SCAN+rVV10", "program": "dft", "energy_above_hull_meV_per_atom": 64, "magnetic_order": "none"}, "notes_on_the_results": {"notes": ["r²SCAN's gap with the coupling, 0.20 eV, is well under HSE06's with spin–orbit coupling, 0.42, which can make the spin splittings many times too large.", "Without the coupling, neither edge is a threefold level that lies clear of the other bands, so no split-off energy is given.", "Spins at the valence edge: the band's two branches lie within 1 meV of each other. Near the zone-boundary point k = (1, 0, 0) they part by 2αk, with a linear coefficient α of 0.06 eV Å along [0 1 0], under 0.05 roughly along [1 0 3], and next to nothing at right angles to both. The spins keep mostly to one axis, roughly along [1 0 −3]. Their component along it makes up 91% of their squared length, with each direction of k weighted by its splitting squared. Rashba's pattern makes up 68% of the spins' squared length, with the same weights.", "Spins at the conduction edge: the band's two branches lie 1.2 meV apart. The edge lies 0.114 Å⁻¹ from the zone-boundary point k = (1, 0, 0), where time reversal makes them meet, and 15 meV lower than the band there. That is more than the splitting, so the edge has been moved by something else, and no linear coefficient describes it.", "The remaining notes are on the crystal's structure and ground state.", "In r²SCAN+rVV10, a gap as narrow as this crystal's is often half the real one, or less."]}, "run_times": {"this_property": ["r²SCAN single point, 2 runs (4 atoms): 6 s (72 k-points) and 13 s (360 k-points) on 4 vCPUs (AMD EPYC).", "r²SCAN single point with band energies, 5 runs (4 atoms, 192 k-points): from 10 s (bands at 11 k-points) to 18 s (bands at 258 k-points) on 4 vCPUs (AMD EPYC), summing to 60 s.", "r²SCAN+SOC single point with band energies (4 atoms, 120 k-points, with a search for the band edges over many further k-points): 14 s on 16 vCPUs (AMD EPYC).", "Together these used 9.0 vCPU-minutes."]}}